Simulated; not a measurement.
{"material": "amorphous Hf₇₁Al₁₉Zr₁₀ oxynitride with 22% N", "family": "amorphous high-κ oxides", "design": {"base": "Hf", "second": "Al", "second_percent": 19, "third": "Zr", "third_percent": 10, "fourth": null, "fourth_percent": 0, "nitrogen": 22}, "nominal_atomic_percent": {"Al": 7.0, "Hf": 26.14, "N": 13.9, "O": 49.28, "Zr": 3.68}, "method": "One cell of this glass, which learned potentials quenched from the melt and DFT then relaxed. One cell's values scatter about the glass's. Springs kept the hot anions from pairing. So fast a quench leaves more disorder than a real glass has, and the composition may really crystallise or unmix. VASP then calculated the cells in r²SCAN+rVV10 at one k-point, without spin. A cell counts as relaxed if no force is over 0.15 eV/Å. A learned potential proposes how the ions follow a strain or a field, and directions in which it slides are pinned. That can leave one cell's modulus a fifth too high. The moduli are Voigt's averages, an upper bound. Neighbours are counted within 1.32 times the cation's usual distance to its three nearest anions, and their means are over the cations. The mean bond length averages each kind of bond's median. The formation energy is from the elements' crystals and molecules, whose runs had their own cutoff and k-meshes, with no correction. The electrons' responses are plain r²SCAN's. The spectrum is of independent electrons on a finer mesh, with the empty bands raised by HSE06's shift. Tauc's line is fitted where α is 30,000 to 200,000 per cm, and no gap is given where it ends well below the cells' lowest transitions. The index is at 633 nm, from ε∞ in a finite field, with that spectrum's dispersion.", "check_against_measurements": {"summary": "Against measurements on dense films and bulk glasses of oxides and oxynitrides, this method's mean error, and its root-mean-square error in a change, were: density 1% low and 5% (45 cases); Young's modulus 18% low and 21% (29 cases); index 1% high and 3% (34 cases); dielectric constant κ 3% low and 37% (76 cases); Tauc gap 13% low and 23% (31 cases, and 1 with no value). Over amorphous materials of all sorts, they were 1% high and 2% for 50 bond lengths, and 1% high and 13% for 53 coordination numbers. No formation energy or thermal conductivity was compared.", "properties": {"density": {"bar": "met", "least_change_taken_as_resolved": "12%"}, "Young's modulus": {"bar": "missed, with an error in a change of 21% (23% among films), against a bar of 11% and 64% for predicting no change", "least_change_taken_as_resolved": "26%"}, "refractive index": {"bar": "missed, with an error in a change of 4.1% among films, against a bar of 3.5% and 19% for predicting no change", "least_change_taken_as_resolved": "7%"}, "dielectric constant κ": {"bar": "missed, with an error in a change of 37% (45% among films), against a bar of 15% and 90% for predicting no change", "least_change_taken_as_resolved": "57%"}, "Tauc gap": {"bar": "missed, with an error in a change of 23%, against a bar of 9% and 39% for predicting no change", "least_change_taken_as_resolved": "26%"}, "mean bond length": {"bar": "missed, with an error in a change of 2.7% among films, against a bar of 2% and 22% for predicting no change", "least_change_taken_as_resolved": "4%"}, "mean coordination number": {"bar": "missed, with an error in a change of 13% (15% among films), against a bar of 10% and 69% for predicting no change", "least_change_taken_as_resolved": "17%"}}}, "atoms_in_the_cell": {"Al": 6, "Hf": 26, "N": 14, "O": 48, "Zr": 4}, "density_g_per_cm3": 8.415, "youngs_modulus_gpa": 157.207, "mean_coordination": 6.028, "mean_bond_length_angstrom": 2.099, "formation_energy_ev_per_atom": -3.148, "static_dielectric_constant": 20.201, "refractive_index": 2.226, "tauc_gap_ev": 3.693, "bulk_modulus_gpa": 136.257, "shear_modulus_gpa": 60.108, "electronic_dielectric_constant": 4.737, "hse06_gap_between_levels_at_gamma_ev": 3.544, "failures": [], "structure_from_the_learned_potential": {"cubic_cell_side_angstrom": 10.661, "positions_angstrom": {"Al": [[1.51, 1.048, 2.762], [10.604, 8.032, 6.218], [3.008, 7.192, 7.097], [9.757, 5.516, 8.457], [8.508, 8.53, 7.801], [8.503, 4.291, 3.251]], "Hf": [[5.507, 8.686, 6.512], [1.876, 4.424, 8.951], [7.386, 3.044, 8.307], [6.076, 2.082, 1.28], [4.881, 0.6, 8.294], [7.692, 9.044, 4.251], [4.959, 5.725, 4.754], [1.401, 6.841, 0.44], [8.56, 7.434, 0.486], [7.768, 6.085, 6.124], [6.028, 7.795, 2.026], [8.147, 4.414, 0.408], [2.983, 2.186, 0.411], [9.927, 6.905, 3.27], [4.915, 4.923, 0.1], [8.836, 0.496, 6.321], [5.613, 7.79, 9.336], [0.212, 10.028, 0.469], [9.957, 3.543, 5.893], [4.446, 0.201, 3.828], [7.543, 10.513, 10.085], [2.169, 9.502, 8.517], [2.709, 3.537, 3.862], [4.477, 4.115, 7.503], [3.471, 9.71, 0.823], [1.916, 1.69, 6.24]], "N": [[4.261, 3.675, 5.237], [1.913, 8.712, 10.49], [5.633, 2.327, 7.411], [8.474, 0.246, 4.333], [4.01, 8.39, 8.131], [8.085, 7.9, 2.565], [7.778, 3.058, 1.939], [6.185, 9.734, 8.537], [10.592, 1.644, 6.816], [3.901, 7.429, 5.529], [6.465, 3.687, 10.114], [6.051, 4.999, 6.535], [9.187, 5.518, 1.926], [2.578, 1.153, 4.253]], "O": [[5.835, 9.371, 3.317], [0.671, 0.036, 9.23], [1.901, 2.703, 2.128], [4.753, 6.62, 2.907], [9.434, 0.757, 0.079], [7.523, 9.468, 6.386], [4.332, 0.775, 1.642], [8.071, 2.488, 6.164], [3.182, 9.256, 2.825], [2.637, 3.007, 7.473], [5.003, 10.456, 5.756], [8.964, 8.914, 9.53], [6.926, 8.64, 0.216], [1.27, 2.716, 10.006], [6.479, 7.367, 5.095], [5.97, 1.175, 10.049], [6.922, 4.617, 4.156], [0.489, 5.893, 9.597], [9.903, 9.502, 6.974], [9.13, 7.806, 5.013], [2.821, 5.519, 0.053], [1.206, 3.425, 5.111], [4.574, 8.082, 0.499], [3.769, 3.477, 9.582], [8.597, 6.014, 9.745], [1.448, 8.046, 7.289], [0.253, 4.308, 7.673], [4.405, 3.375, 1.46], [7.024, 7.388, 7.727], [5.738, 1.745, 3.603], [2.895, 0.273, 7.3], [6.562, 6.099, 0.794], [7.305, 0.414, 1.467], [10.607, 0.273, 2.469], [1.881, 0.422, 1.101], [5.057, 5.857, 9.006], [3.471, 0.364, 9.813], [0.884, 7.734, 4.714], [9.472, 2.882, 3.902], [1.244, 6.699, 2.416], [2.882, 5.541, 7.586], [9.531, 6.973, 7.328], [9.37, 5.308, 4.745], [8.538, 4.587, 7.375], [9.142, 3.362, 9.63], [10.321, 8.162, 1.131], [8.304, 1.117, 8.402], [2.918, 5.465, 3.966]], "Zr": [[2.653, 7.485, 3.801], [6.178, 2.926, 5.238], [10.339, 1.803, 9.02], [8.833, 1.284, 2.644]]}}, "structure_relaxed_by_dft": {"cubic_cell_side_angstrom": 10.656, "positions_angstrom": {"Al": [[1.489, 1.037, 2.761], [10.601, 8.022, 6.211], [2.997, 7.177, 7.097], [9.741, 5.51, 8.448], [8.518, 8.514, 7.781], [8.529, 4.297, 3.26]], "Hf": [[5.496, 8.687, 6.506], [1.87, 4.42, 8.963], [7.387, 3.038, 8.324], [6.074, 2.104, 1.274], [4.863, 0.625, 8.291], [7.675, 9.037, 4.26], [4.942, 5.722, 4.75], [1.38, 6.83, 0.435], [8.547, 7.436, 0.471], [7.764, 6.065, 6.094], [6.026, 7.791, 2.013], [8.138, 4.423, 0.428], [2.974, 2.176, 0.421], [9.925, 6.93, 3.254], [4.903, 4.939, 0.133], [8.827, 0.498, 6.333], [5.615, 7.779, 9.316], [0.217, 10.021, 0.464], [9.967, 3.546, 5.883], [4.455, 0.2, 3.799], [7.527, 10.517, 10.071], [2.163, 9.493, 8.505], [2.712, 3.528, 3.839], [4.472, 4.116, 7.522], [3.473, 9.701, 0.813], [1.934, 1.69, 6.228]], "N": [[4.256, 3.665, 5.228], [1.909, 8.706, 10.481], [5.646, 2.334, 7.392], [8.45, 0.254, 4.344], [4.003, 8.367, 8.125], [8.091, 7.914, 2.557], [7.759, 3.077, 1.97], [6.161, 9.739, 8.517], [10.6, 1.631, 6.804], [3.892, 7.426, 5.528], [6.443, 3.682, 10.152], [6.035, 4.994, 6.527], [9.212, 5.521, 1.928], [2.59, 1.152, 4.239]], "O": [[5.841, 9.359, 3.298], [0.68, 0.038, 9.222], [1.868, 2.689, 2.121], [4.77, 6.577, 2.887], [9.428, 0.751, 0.072], [7.534, 9.467, 6.385], [4.336, 0.779, 1.626], [8.088, 2.499, 6.173], [3.2, 9.253, 2.817], [2.639, 2.999, 7.485], [5.012, 10.456, 5.727], [8.94, 8.908, 9.511], [6.908, 8.648, 0.215], [1.268, 2.711, 10.012], [6.459, 7.367, 5.099], [5.972, 1.199, 10.011], [6.97, 4.649, 4.205], [0.474, 5.889, 9.582], [9.913, 9.496, 6.964], [9.119, 7.793, 5.011], [2.802, 5.51, 0.059], [1.223, 3.423, 5.122], [4.569, 8.055, 0.494], [3.765, 3.488, 9.598], [8.585, 6.005, 9.733], [1.442, 8.031, 7.284], [0.238, 4.269, 7.698], [4.384, 3.386, 1.479], [7.02, 7.389, 7.713], [5.732, 1.761, 3.594], [2.905, 0.268, 7.289], [6.599, 6.104, 0.806], [7.297, 0.44, 1.453], [10.594, 0.247, 2.469], [1.883, 0.41, 1.109], [5.055, 5.842, 9.018], [3.458, 0.356, 9.81], [0.883, 7.754, 4.712], [9.488, 2.874, 3.9], [1.251, 6.711, 2.413], [2.872, 5.531, 7.597], [9.537, 6.955, 7.316], [9.396, 5.3, 4.745], [8.521, 4.591, 7.379], [9.115, 3.354, 9.637], [10.313, 8.151, 1.12], [8.305, 1.114, 8.393], [2.918, 5.46, 3.956]], "Zr": [[2.645, 7.48, 3.795], [6.189, 2.926, 5.239], [10.345, 1.805, 9.01], [8.822, 1.286, 2.654]]}}, "run_times": ["melt and quench on the learned potential PET-MAD-S 1.6 (with VASP's single points, to correct its pressure), 6 runs (95 to 103 atoms): 6,579 to 9,034 s each on 4 vCPUs (AMD EPYC).", "r²SCAN+rVV10 relaxation in VASP, 6 runs (95 to 103 atoms): 317 to 3,274 s each on 16 vCPUs (AMD EPYC).", "r²SCAN response to a field in VASP, 4 runs (95 to 103 atoms): 909 to 2,006 s each on 16 vCPUs (AMD EPYC, Intel Xeon).", "r²SCAN+rVV10 force constants in VASP, 4 runs (95 to 103 atoms): 506 to 704 s each on 16 vCPUs (AMD EPYC, Intel Xeon).", "r²SCAN+rVV10 elastic constants in VASP, 6 runs (95 to 103 atoms): 811 to 3,468 s each on 16 vCPUs (AMD EPYC, Intel Xeon).", "HSE06 levels in VASP, 4 runs (95 to 103 atoms): 202 to 324 s each on 16 vCPUs (AMD EPYC, Intel Xeon).", "r²SCAN optical spectrum in VASP, 4 runs (95 to 103 atoms): 682 to 920 s each on 16 vCPUs (AMD EPYC)."]}